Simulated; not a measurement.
{"fragment": "HF", "formula": "HF", "covered_by": "F*, 9 in the cell, or 5.7 a nm²", "face": "PtSi(011)", "about": "Part of a network of reactions for the thermal atomic layer deposition of PtSi on itself. The slab was cut from the crystal at rev-vdW-DF2's lattice (a = 5.657, b = 3.626, c = 5.967 Å), and is 8.2 Å thick, with its lowest 50% of atoms held and Si outermost. In rev-vdW-DF2 it had the lowest surface energy of 37 endings of 9 low-index faces that aren't polar, each in its smallest cell, at chemical potentials midway between those of the film's equilibria with its two neighbouring solids. In rev-vdW-DF2's tests of this slab with Cl, CO and an adatom, a finer k-mesh than the energies' moved an energy of adsorption by up to 0.02 eV (1.4%), and more held layers by 0.11 eV (9.7%), where the percentages are of those energies' mean size.", "method": "Plane-wave PAW DFT in our DFT code. rev-vdW-DF2 made the structures and vibrations, from starts that learned potentials proposed, and r²SCAN+rVV10, optB88-vdW and RPBE are single points on those structures. optB88-vdW is close kin to rev-vdW-DF2, so their agreement shows little. RPBE has no dispersion, so it binds large fragments too weakly, to the slab and to each other. A star marks what is adsorbed. Energies are electronic, with no zero-point energy unless they say so. PET-MAD ran with D3 dispersion. The slab is Pt48Si48, with its lowest 48 atoms held, in a cell of 1.58 nm² by 22.5 Å, with a dipole correction. Its k-mesh is 2×2 shifted for structures and 2×2 shifted for energies, which are extrapolated from a Gaussian smearing of 0.2 eV. Each energy had a search for lower electronic states. rev-vdW-DF2's also tested for a magnet, and the other methods have spin only where it found one. In a bond or a structure the slab's atoms are marked (s) and the layer's (l), and z is from the slab's highest atom under the layer alone. Atoms count as bonded within 1.22 times the sum of their covalent radii plus 0.1 Å, and hollows of different stacking aren't told apart. Wavenumbers are with the slab held still, so by the reduced mass the stretch of a bond to one of its atoms is too low, by up to about half where that atom is much the lighter. The layer is held still too, so the stretch of a heavy atom's bond to one of its light atoms can be several times too low. The layer's copies are spectators, and whatever the equation names is added to them. Every structure has that same count, which stay whole on the slab but are arranged anew, and its energy is taken against the layer alone, as its own search arranged it, which needn't be the lowest way. What is added can squeeze the spectators into the rest of a small cell, which can cost more than on a wide face at this coverage. Only a metal atom that is added, bare or in a complex, may bond to spectators, and not if one of its ligands is their like. Any other bond to one counts as another species, and so as another step. Whether such a layer would form, or last at a process's temperature, isn't tested here.", "the_layer_alone_in_rev-vdW-DF2": {"copies_by_their_bonds": {"F to 1 Si": 9}, "it_rebuilds_the_face": "It moves atoms of the slab by up to about 0.8 Å."}, "known_errors": ["Against 9 binding energies of H, O and small molecules on Ru, Rh and Ir, derived from measurements, the mean absolute error was 0.33 eV (29% of the mean size) in rev-vdW-DF2, 0.49 (43%) in r²SCAN+rVV10, 0.33 (29%) in optB88-vdW and 0.29 (25%) in RPBE. In rev-vdW-DF2, all of them were too strong. RPBE's error is mostly that of NH₃ and two alkanes, which it binds too weakly or not at all. In rev-vdW-DF2, 7 differences between them of over 0.2 eV (0.61 on average) were 25% off, and 100% had the right sign. So rev-vdW-DF2 missed our pass mark (0.2 eV and 25%, with differences under 50% off and 85% right in sign). Trends between faces are barely tested. No measured case had a halogen, a precursor or a large ligand, or was on Mo or a compound.", "That check is of clean faces. Among spectators only two values were checked, water's binding among O on Ru and CO's barrier to burning among O on Rh (with 0.44 of a layer, against the measured 0.5), and the mean absolute error was 0.18 eV (20% of the mean size) in rev-vdW-DF2, 0.33 (37%) in r²SCAN+rVV10, 0.18 (21%) in optB88-vdW and 0.27 (30%) in RPBE. These are too few for a pass.", "A lower arrangement may exist. A fragment that is no step's reactant has seldom had such a start.", "Of 161 random states and tops on covered faces, a search twice as long from another seed found one lower by over 0.1 eV for 29 (18%), by 1.12 eV at most, and only a higher one for 25. It found one for 1 of the 2 that had none.", "In 14 random cases with no spin in the narrower cells, VASP's r²SCAN+rVV10 gave the saddles' heights over their two ends within 0.008 eV of this program's on average (1.0% of their mean size), and 0.04 eV at worst."], "search": "The learned potential PET-MAD relaxed 120 starts, and then 64 changes to the lowest. Some were set aside, as one of the slab's atoms left its site (36 starts); a spectator rose out of contact with the slab (16 starts); it bonded to a spectator (3 starts). Another learned potential relaxed the lowest again. DFT relaxed 4 of the proposed structures.", "reaction": "HF(g) → HF*", "its_energy_eV": {"covered": {"rev-vdW-DF2": -0.29, "r²SCAN+rVV10": -0.39, "optB88-vdW": -0.33, "RPBE": 0.02, "range": "0.41 eV, 159% of their mean size (0.10 eV without RPBE)", "signs": "too near zero to tell"}, "clean": {"rev-vdW-DF2": -0.23, "r²SCAN+rVV10": -0.26, "optB88-vdW": -0.26, "RPBE": -0.05}}, "rise_from_the_clean_face_eV": {"rev-vdW-DF2": -0.06, "r²SCAN+rVV10": -0.13, "optB88-vdW": -0.08, "RPBE": 0.06, "range": "0.19 eV, of values near zero (0.07 eV without RPBE)", "signs": "differ, but only by RPBE's"}, "in_rev-vdW-DF2": {"bonded": "no bond to the slab", "bonded_on_the_clean_face": "no bond to the slab", "bonds_to_the_slab_Å": "none, and the nearest contact is 2.99 Å", "own_bonds_Å": {"F1–H2": 0.94}, "bader_charge_e": -0.01, "bader_charges_e": {"F1": -0.72, "H2": 0.72}, "work_function_eV": {"the_layer_alone": 6.22, "with_it": 6.13}, "wavenumbers_cm-1": "71 79 141 401 487 3719", "to_the_nearest_spectators_Å": ["H2–F(l) 1.83", "F1–F(l) 2.99", "F1–F(l) 3.07"], "structure_Å": "F1 0.00 0.00 1.44; H2 0.78 0.44 1.74; F(l) 2.48 1.12 1.59; F(l) -2.87 0.77 1.11; F(l) 0.16 3.05 1.12"}, "notes_on_the_results": {"doubts": ["HF*, with the layer, moves an atom of the slab by about 1.68 Å, so it doesn't simply lie on the face as that was cut."]}, "run_times": ["a search for a fragment's layers with the learned potential PET-MAD (120 atoms): 4,439 s on 16 vCPUs (AMD EPYC).", "anneals by molecular dynamics, and relaxations with a learned potential, and not DFT (105 atoms): 103 s on one shared H100.", "relaxations with a learned potential, and not DFT, 2 runs (105 to 107 atoms): 1 s each on one shared H100.", "rev-vdW-DF2 relaxation of a slab in our DFT code, 7 runs (105 to 107 atoms): 110 to 437 s each on 16 vCPUs (AMD EPYC, Intel Xeon).", "rev-vdW-DF2 single point on a slab in our DFT code, with a search for lower electronic states, 6 runs (105 to 107 atoms): 26 to 449 s each on 16 vCPUs (AMD EPYC, Intel Xeon).", "a search for a fragment's poses with the learned potential PET-MAD (98 atoms): 250 s on 16 vCPUs (AMD EPYC).", "a search for a fragment's poses among spectators with the learned potential PET-MAD (107 atoms): 726 s on 16 vCPUs (Intel Xeon).", "r²SCAN+rVV10 single point on a slab in our DFT code, with a search for lower electronic states, 3 runs (105 to 107 atoms): 110 to 237 s each on 16 vCPUs (AMD EPYC).", "optB88-vdW single point on a slab in our DFT code, with a search for lower electronic states, 3 runs (105 to 107 atoms): 34 to 63 s each on 16 vCPUs (AMD EPYC, Intel Xeon).", "RPBE single point on a slab in our DFT code, with a search for lower electronic states, 3 runs (105 to 107 atoms): 31 to 44 s each on 16 vCPUs (AMD EPYC, Intel Xeon).", "rev-vdW-DF2 force constants of an adsorbate by finite differences in our DFT code (107 atoms): 545 s on 16 vCPUs (Intel Xeon)."]}